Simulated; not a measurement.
{"formula": "Sr3NiScO6", "space_group": "C2/c", "property": "surface energy and band edges", "of": {"face": "(0 1 0)", "termination": "2 Sr, with 2 O at 0.27 Å beneath it as cut"}, "method": {"name": "r²SCAN+U (U = 2.4 eV on Ni) on a slab", "program": "dft", "known_error": "Magnets with a gap are untested, and on ten faces of other crystals ionisation energies were on average 0.8 eV too low in r²SCAN and 0.4 eV off in HSE06, and up to 1.7 and 1.1 too low. No slab in those tests had a U."}, "notes": ["The slab was started in the crystal's magnetic order, and no other was tried at the face.", "The moments are sizes, for each element's outermost atoms, however deep those lie. Each is within a sphere whose radius is about 0.4 of its atom's shortest bond, so a change in that bond at the face changes the value by that alone.", "The cut breaks 26.5 Sr–O (2.53 to 2.67 Å) bonds per nm², for the two new faces together.", "In the slab's middle, the orbitals that have a U started from the crystal's own filling. Near its faces they went on from a thinner slab's, which had started from that too. The free atoms were slightly shaken. The outer ions' other fillings weren't searched, and one may lie lower.", "The slab is bare and stoichiometric. A learned potential (PET-OMat) chose its cut and starting positions, from which r²SCAN+U relaxed it, with its middle held. A reconstruction may have been missed.", "The remaining notes are on the crystal's structure and ground state.", "In our tests on oxides, the gap in r²SCAN with a U missed measured ones by 0.5 eV on average, and was about as often too wide as too narrow.", "r²SCAN+U can choose the wrong magnetic order, or give one to a crystal that really has none.", "With a U, an order of the d orbitals can distort a crystal far more than it really does."], "values": {"surface_energy_J_per_m2": 1.02, "ionisation_energy_eV": 3.02, "electron_affinity_eV": 2.22, "gap_at_face_eV": 0.8, "tensile_surface_stress_averaged_over_directions_N_per_m": 1.0, "outer_atoms_move_out_from_slab_middle_A": {"Sr": -0.21}, "moment_within_spheres_of_topmost_atoms_μB": {"Ni": 1.01}, "their_moment_within_spheres_in_the_crystal_μB": {"Ni": 0.97}}, "structure": {"cell": {"a": 8.934, "b": 9.643, "c": 6.787, "beta": 93.99}, "sites": [["Sr", "4e", 0, 0.119, 0.25], ["Sr", "8f", 0.1866, 0.4333, 0.3796], ["Ni", "4c", 0.25, 0.25, 0], ["Sc", "4e", 0, 0.7458, 0.25], ["O", "8f", 0.0664, 0.3448, 0.0384], ["O", "8f", 0.1221, 0.0944, 0.9077], ["O", "8f", 0.2169, 0.3211, 0.7038]], "relaxed_in": "r²SCAN+U (U = 2.4 eV on Ni)", "starting_structure": "a calculated one from the Materials Project", "slab": {"atoms": 132, "thickness_A": 28.9, "surface_cell": {"a": 6.79, "b": 8.93, "gamma": 94.0}}}, "ground_state": {"method": "r²SCAN+U", "program": "dft", "energy_above_hull_meV_per_atom": 0, "magnetic_order": "ferromagnetic"}, "notes_on_the_results": {"notes": ["A calculation of the band edges in HSE06 failed.", "The remaining notes are on the crystal's structure and ground state.", "The crystal's relaxation began in space group R-3c with 22 atoms in the primitive cell, and didn't keep that symmetry."]}, "run_times": {"this_property": ["The learned potential PET-OMat, first guess at the structure, which DFT may not use (44 atoms): 8 s on 4 vCPUs (AMD EPYC).", "The learned potential PET-OMat, screening and relaxations of candidate slabs, 5 runs: from 7 s (at most 96 atoms) to 7.0 min (at most 200 atoms, 10 faces) on 16 vCPUs, summing to 15 min.", "r²SCAN+U relaxation in a fixed cell, 8 runs (spin-polarised): from 3.5 min (44 atoms, 63 k-points, 6 steps) to 14 min (132 atoms, 6 k-points, cell with vacuum, 6 steps) on 16 vCPUs, summing to 58 min.", "r²SCAN+U relaxation in a fixed cell (220 atoms, 6 k-points, spin-polarised, cell with vacuum, 6 steps): 11 min on 32 vCPUs (AMD EPYC).", "r²SCAN+U single point, 14 runs (spin-polarised): from 36 s (44 atoms, 60 k-points) to 17 min (220 atoms, 9 k-points, cell with vacuum) on 16 vCPUs (AMD EPYC), summing to 81 min.", "r²SCAN+U single point (132 atoms, 42 k-points, spin-polarised, cell with vacuum): 20 min on 32 vCPUs (AMD EPYC).", "r²SCAN+U single point with band energies, 4 runs (spin-polarised): from 15 s (22 atoms, 75 k-points, bands at 1 k-point) to 56 min (220 atoms, 9 k-points, bands at 14 k-points, cell with vacuum) on 16 vCPUs, summing to 87 min.", "r²SCAN+U single point with band energies (22 atoms, 30 k-points, bands at 1 k-point, spin-polarised): 23 s on 4 vCPUs (AMD EPYC).", "HSE06 single point with band energies (22 atoms, 30 k-points, bands at 2 k-points, spin-polarised): 46 s on 16 vCPUs (AMD EPYC).", "HSE06 single point, unfinished (88 atoms, 6 k-points, spin-polarised, cell with vacuum): 20 h on 32 vCPUs (AMD EPYC).", "HSE06 single point, 2 runs (4 k-points, spin-polarised, cell with vacuum): 3.4 h (88 atoms) and 4.5 h (132 atoms) on 32 vCPUs.", "Together these used 973 vCPU-hours.", "These runs were for 4 cuts of its faces together."]}}